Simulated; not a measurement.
{"formula": "RbNbOBr4", "space_group": "C2", "property": "effective masses", "method": {"name": "r²SCAN+rVV10 without spin–orbit coupling or phonons, as the bare bands' conductivity masses, averaged over each edge's carriers at 300 K", "program": "The DFT code and BoltzTraP2 26.3.1", "known_error": "We have no test on bands as narrow as its holes', whose masses depend strongly on the functional, and whose real carriers often hop as small polarons, while in our tests the electrons' masses of 12 semiconductors were 8% off HSE06's."}, "notes": ["The layers lie in the bc plane.", "A carrier's mass is the harmonic mean over directions.", "The distance to the next band is the least at one k-point, among the states within 0.1 eV of the edge.", "Coordinates of k are in the reciprocal axes of the conventional cell.", "The remaining notes are on the crystal's structure and ground state.", "The gap of a halide in r²SCAN+rVV10 is typically 25 to 35% too narrow, by our tests."], "caution": "Some of these results are doubtful; see the notes after them.", "values": {"electron_mass_mₑ": 2.6, "electron_masses_by_direction_mₑ": {"along c": 1.1, "along b": 5.8, "normal to the bc plane": 21}, "electron_mass_within_layers_mₑ": 1.8, "electron_density_of_states_mass_mₑ": 5.9, "effective_density_of_conduction_states_at_300_K_per_cm3": 3.6e+20, "conduction_bottom_at": "zone-boundary point k = (1, 0, 0)", "distance_to_the_next_conduction_band_eV": 0.67, "hole_mass_mₑ": 4.3, "hole_masses_by_direction_mₑ": {"at 11° from a": 3.4, "at 11° from the normal to the ab plane": 4.1, "along b": 6.8}, "hole_mass_within_layers_mₑ": 4.9, "hole_density_of_states_mass_mₑ": 17, "effective_density_of_valence_states_at_300_K_per_cm3": 1.8e+21, "valence_top_at": "near k = (0.01, 0.27, 0.43)", "distance_to_the_next_valence_band_eV": 0.0}, "structure": {"cell": {"a": 13.089, "b": 4.034, "c": 7.834, "beta": 108.17}, "sites": [["Rb", "2a", 0, 0, 0], ["Nb", "2b", 0, 0.568, 0.5], ["O", "2b", 0, 0.0032, 0.5], ["Br", "4c", 0.142, 0.4947, 0.343], ["Br", "4c", 0.148, 0.4964, 0.8026]], "relaxed_in": "r²SCAN+rVV10", "starting_structure": "a calculated one, made by putting other elements into a structure from the Materials Project or the Crystallography Open Database and relaxing it with the learned potential PET-OMat"}, "ground_state": {"method": "r²SCAN+rVV10", "program": "dft", "energy_above_hull_meV_per_atom": 2, "magnetic_order": "none"}, "notes_on_the_results": {"notes": ["HSE06 puts the valence top at Γ, so the holes' masses may differ from these."]}, "run_times": {"this_property": ["r²SCAN+rVV10 single point with band energies, 2 runs (7 atoms, 60 k-points): 11 s (bands at 2 k-points) and 24 s (bands at 86 k-points) on 4 vCPUs (Intel Xeon).", "r²SCAN+rVV10 single point with band energies, 4 runs (7 atoms, 60 k-points): from 6 s (bands at 266 k-points) to 10 s (bands at 320 k-points) on 16 vCPUs (AMD EPYC), summing to 33 s.", "BoltzTraP2, band interpolation and Boltzmann transport (7 atoms, 6 bands, 597 irreducible k-points): 8 s on 4 vCPUs (AMD EPYC).", "Together these used 12 vCPU-minutes."]}}